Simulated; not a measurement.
{"formula": "Ga4SbAs3", "space_group": "P-43m", "property": "surface energy and band edges", "of": {"face": "(1 0 0)", "termination": "half a plane of SbAs, with 2 Ga at 1.49 Å beneath it as cut"}, "method": {"name": "r²SCAN+rVV10 on a slab, with HSE06 for the band edges that are marked so", "program": "dft", "known_error": "In our tests on ten faces, ionisation energies were on average 0.4 eV off in HSE06 and 0.8 in r²SCAN, and up to 1.1 and 1.7 too low (MgO), and seven faces' affinities 0.3 and 0.4 eV off on average, and up to 0.9 and 1.2; the surface energy is untested."}, "notes": ["The cut leaves half of one plane on each side, and a face that ends in a whole plane can have very different values.", "The cut breaks 6.0 Ga–As (2.47 Å) and 6.0 Ga–Sb (2.58 Å) bonds per nm², for the two new faces together.", "The slab is bare and stoichiometric. A learned potential (PET-OMat) chose its cut and starting positions, from which r²SCAN+rVV10 relaxed it, with its middle held. A reconstruction may have been missed.", "The remaining notes are on the crystal's structure and ground state.", "The ground state's two gaps alone don't show whether spin–orbit coupling has inverted the bands.", "With spin–orbit coupling a gap in r²SCAN+rVV10 is usually too narrow, unless the bands are inverted, so it needn't be nearer the real one than the gap without."], "caution": "Some of these results are doubtful; see the notes after them.", "values": {"surface_energy_J_per_m2": 0.99, "ionisation_energy_eV": 5.01, "electron_affinity_eV": 4.54, "ionisation_energy_hse06_eV": 5.16, "electron_affinity_hse06_eV": 4.33, "gap_at_face_eV": 0.46, "tensile_surface_stress_averaged_over_directions_N_per_m": 1.4, "outer_atoms_move_out_from_slab_middle_A": {"Sb": 0.2, "As": -0.02}}, "structure": {"cell": {"a": 5.764}, "sites": [["Ga", "4e", 0.2584, 0.2584, 0.2584], ["Sb", "1a", 0, 0, 0], ["As", "3c", 0, 0.5, 0.5]], "relaxed_in": "r²SCAN+rVV10", "starting_structure": "an ordered model of a disordered alloy, made by putting other elements into a structure from the Materials Project or the Crystallography Open Database and relaxing it with the learned potential PET-OMat", "slab": {"atoms": 64, "thickness_A": 23.1, "surface_cell": {"a": 5.76, "b": 11.53, "gamma": 90.0}}}, "ground_state": {"method": "r²SCAN+rVV10", "program": "dft", "energy_above_hull_meV_per_atom": 29, "magnetic_order": "none"}, "notes_on_the_results": {"notes": ["Relaxing forms new Sb–As bonds of 2.72 Å.", "It moves Ga atoms by up to 1.2 Å, so the values are of a face that has rearranged, and may no longer end as it was cut.", "The values leave out spin–orbit coupling, which takes the crystal's gap from 0.46 to 0.32 eV, and can move both band edges. If it inverts the bands, the real face may have states that cross the gap.", "Another cut of this face gives 1.08 J/m².", "The remaining notes are on the crystal's structure and ground state.", "In r²SCAN+rVV10, a gap as narrow as this crystal's is often half the real one, or less."]}, "run_times": {"this_property": ["The learned potential PET-OMat, first guess at the structure, which DFT may not use (8 atoms): 10 s on 4 vCPUs (Intel Xeon).", "The learned potential PET-OMat, screening and relaxations of candidate slabs, 3 runs (at most 128 atoms): from 52 s (1 face) to 2.8 min (9 faces) on 16 vCPUs, summing to 4.7 min.", "r²SCAN+rVV10 single point, 21 runs: from 23 s (24 atoms, 20 k-points, cell with vacuum) to 7.7 min (96 atoms, 25 k-points, cell with vacuum) on 16 vCPUs, summing to 44 min.", "r²SCAN+rVV10 single point, 5 runs: from 17 s (8 atoms, 180 k-points) to 73 s (8 atoms, 1,300 k-points) on 4 vCPUs (AMD EPYC), summing to 2.7 min.", "r²SCAN+rVV10 relaxation in a fixed cell, 11 runs (cell with vacuum): from 25 s (24 atoms, 12 k-points, 4 steps) to 8.7 min (96 atoms, 12 k-points, 8 steps) on 16 vCPUs (AMD EPYC), summing to 25 min.", "r²SCAN+rVV10 single point with band energies, 5 runs (cell with vacuum): from 67 s (40 atoms, 20 k-points, bands at 22 k-points) to 9.8 min (96 atoms, 25 k-points, bands at 14 k-points) on 16 vCPUs (AMD EPYC), summing to 20 min.", "r²SCAN+rVV10 single point with band energies (8 atoms, 5×5×5 k-mesh, bands at 1 k-point): 8 s on 4 vCPUs (AMD EPYC).", "HSE06 single point with band energies (8 atoms, 5×5×5 k-mesh, bands at 1 k-point): 28 s on 16 vCPUs (AMD EPYC).", "HSE06 single point, 3 runs (6 k-points, cell with vacuum): from 5.0 min (24 atoms) to 61 min (48 atoms) on 16 vCPUs (AMD EPYC), summing to 2.1 h.", "HSE06 single point, 2 runs (64 atoms, 4 k-points, cell with vacuum): 2.0 to 2.5 h each on 32 vCPUs (Intel Xeon).", "Together these used 203 vCPU-hours.", "These runs were for 6 cuts of its faces together."]}}